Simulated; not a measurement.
{"material": "amorphous Si₆₇Ca₃₃ oxynitride with 18% N", "nominal_atomic_percent": {"Ca": 13.03, "N": 10.89, "O": 49.62, "Si": 26.46}, "how_its_cells_were_made": "The learned potential PET-MAD-S 1.6 cooled 6 melts of about 101 atoms (starting temperature 3700 to 4100 K) at 82 to 91 K/ps, with its pressure corrected to DFT's, to 45% of their starting temperature, and then to 300 K in a few ps. VASP, in r²SCAN+rVV10 without spin, then relaxed each glass's atoms and volume at 0 K. Springs kept the hot anions from pairing. So fast a quench leaves more disorder than a real glass has, and the composition may really crystallise or unmix.", "cell": "Number 1 of 6. One cell's values scatter about the glass's.", "atoms_in_the_cell": {"Ca": 13, "N": 10, "O": 48, "Si": 25}, "structure": {"method": "A learned potential's quench, last relaxed in r²SCAN+rVV10 by our DFT code.", "cubic_cell_side_angstrom": 10.858, "positions_angstrom": {"Ca": [[7.43, 2.38, 2.95], [3.31, 7.23, 5.43], [3.24, 8.93, 8.24], [7.87, 9.46, 0.65], [8.86, 0.23, 5.48], [1.21, 8.2, 3.32], [4.34, 3.89, 0.16], [8.76, 3.85, 10.48], [2.08, 10.6, 0.03], [5.6, 9.77, 3.36], [1.28, 3.55, 9.86], [6.87, 7.45, 6.75], [0.52, 5.76, 7.36]], "N": [[10.66, 9.84, 6.8], [7.78, 1.17, 10.43], [8.73, 8.49, 5.36], [7.76, 6.07, 8.68], [9.89, 7.84, 8.07], [9.21, 7.51, 10.84], [2.66, 6.23, 3.11], [7.7, 3.17, 8.57], [4.76, 2.87, 5.31], [7.62, 2.52, 5.38]], "O": [[9.98, 0.31, 0.92], [6.73, 0.66, 7.78], [4.14, 0.29, 7.99], [1.99, 10.1, 2.21], [9.21, 4.11, 4.05], [5.56, 6.81, 5.1], [0.83, 1.51, 2.65], [6.19, 5.05, 10.67], [3.69, 5.01, 6.59], [5.12, 6.34, 8.44], [3.87, 8.41, 3.5], [6.12, 7.79, 10.27], [5.54, 9.11, 7.21], [9.32, 5.31, 1.63], [5.58, 1.27, 3.21], [9.62, 2.85, 1.81], [2.51, 9.4, 6.16], [3.88, 7.53, 0.92], [6.49, 4.69, 6.64], [1.19, 9.46, 9.18], [5.25, 0.22, 5.52], [9.06, 4.61, 6.64], [10.3, 2.36, 5.74], [9.11, 0.9, 3.37], [5.39, 6.34, 2.52], [2.3, 4.36, 0.97], [10.36, 2.15, 10.0], [1.45, 1.02, 6.76], [5.72, 9.54, 1.22], [7.72, 9.23, 2.98], [3.51, 2.69, 7.65], [7.76, 6.61, 3.66], [0.79, 3.55, 7.67], [9.58, 10.39, 9.33], [2.05, 3.2, 5.49], [0.64, 4.51, 2.96], [2.59, 6.85, 7.76], [3.92, 9.53, 10.19], [3.12, 0.97, 4.04], [10.26, 5.4, 9.39], [0.86, 10.53, 4.5], [6.39, 4.44, 3.99], [0.4, 7.33, 5.6], [3.22, 4.72, 9.3], [2.84, 1.73, 10.0], [5.35, 2.11, 9.5], [9.83, 7.75, 2.72], [0.72, 6.57, 1.33]], "Si": [[10.14, 1.3, 2.23], [10.61, 9.41, 8.5], [6.95, 1.77, 9.07], [6.28, 6.27, 9.65], [3.48, 3.45, 6.24], [0.92, 2.53, 6.48], [4.88, 8.63, 0.22], [3.64, 5.69, 8.13], [8.5, 8.07, 3.73], [9.32, 6.73, 9.33], [6.24, 6.08, 3.85], [7.75, 4.55, 7.72], [9.98, 4.24, 2.66], [3.92, 1.68, 8.82], [1.71, 5.37, 2.05], [9.04, 3.39, 5.51], [6.31, 3.59, 5.43], [1.27, 10.38, 6.11], [4.64, 1.38, 4.49], [9.43, 0.89, 10.27], [5.47, 10.7, 7.13], [9.96, 6.84, 1.3], [1.8, 0.36, 3.32], [10.11, 8.24, 6.3], [3.94, 7.13, 2.5]]}}, "density": {"method": "The volume that VASP's r²SCAN+rVV10 gave after the learned potential's quench.", "known_error": "It was 4% from the measured density (root mean square) in 45 oxide glasses and dense films.", "g_per_cm3": 2.76}, "thermal_conductivity": {"method": "Calculated by the harmonic theory of Allen and Feldman, in r²SCAN+rVV10 without spin, by our plane-wave PAW DFT code. That relaxed the cell's atoms again at its volume, to 0.003 eV/Å, and found its force constants by perturbation theory, at 500 eV and Γ. They were interpolated to 4×4×4 wavevectors, with the long-ranged forces of the Born charges. A mode's diffusivity sums its couplings to the others by the heat flux, and we gave that sum's delta function a Gaussian's standard deviation of 1.4 meV, which is four spacings of the lower half of the modes. The modes have Bose–Einstein statistics, and the structure is frozen at every temperature. Anharmonicity, the long free paths of sound waves, any electrons' heat and a film's interfaces are left out.", "known_error": "It usually reads low, and it failed its check on films. For about 55 bulk oxide glasses at room temperature, it gave a median 0.8 of the measured value, and 0.65 to 1.1 for eight in ten. About a quarter of those were measured as diffusivities, which we multiplied by our own heat capacities. For 19 oxide and nitride films the median was 0.8 too, but that range was 0.5 to 1.6, and it predicted the changes between one laboratory's films no better than assuming none. In–Zn and In–Ga–Zn oxides read 0.45 to 0.75, and no oxide of Hf or Zr could be checked. Other temperatures are nearly unchecked, and the cold values can be much lower still, as Si₃N₄'s was at 100 K.", "at_300_k_w_per_m_k": 0.929, "along_x_y_and_z_at_300_k_w_per_m_k": [1.04, 0.822, 0.927], "by_temperature_w_per_m_k": {"100 K": 0.476, "150 K": 0.657, "200 K": 0.779, "250 K": 0.865, "300 K": 0.929, "400 K": 1.02, "500 K": 1.07, "600 K": 1.1}}, "dielectric_response": {"method": "Perturbation theory in r²SCAN+rVV10 by our DFT code, on a shifted 2×2×2 mesh, with the ions' part from the harmonic modes at Γ. One soft mode can dominate that part in a cell.", "known_error": "These weren't themselves checked against measurements. In 356 oxide cells both constants were a median 2% above those of a method in VASP, whose static constant erred by about 25% against measured oxides. That one was 1.6 to 1.8 times too high for five of nine films with much La or Zr, and only 0.4 to 0.6 of the four highest measured constants, those of Nb₂O₅, SrTa₂O₆, LaLuO₃ and a bismuth borate.", "electronic_dielectric_constant": 2.8, "static_dielectric_constant": 7.57, "mean_born_charges_e": {"Ca": 2.36, "N": -2.15, "O": -1.81, "Si": 3.1}}, "run_times": ["r²SCAN+rVV10 relaxation, perturbation theory with a field and Allen–Feldman sums in our DFT code (96 atoms): 424 s on 16 vCPUs (AMD EPYC)."]}